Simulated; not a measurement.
{"formula": "Ca2Pd4GaSi3", "space_group": "P-4m2", "property": "optical response and colour of a metal", "method": {"name": "r²SCAN", "program": "dft", "known_error": "In our tests on 21 metals, its reflectance near 633 nm missed the measured one by 4 percentage points in the median, but by 19 to 28 in copper, TiN and AuAl₂, and in an earlier test by 38 in VN."}, "notes": ["The spectrum is that of independent particles, without local fields or spin–orbit coupling. The free electrons' damping isn't calculated, but taken as 0.1 eV. The transitions between bands are smeared by 0.1 eV, and their lifetimes, which would smooth peaks and dips, are left out.", "A reflectance is a flat surface's at normal incidence, and the colour is that of its mirror reflection in daylight. They and ε are means over polarisations. The film is free-standing and has that mean ε, and the sunlight is AM1.5G. The sphere is far smaller than the wavelength, and a value for a range is a mean over photon energy. The dip is the lowest clear local minimum from 390 to 750 nm, and its place is only rough.", "The lowest plasmon is taken as the first energy at which ε₁ rises through zero with an ε₂ under 2, or under 5 if that zero is sharp. The strongest peak of energy loss can lie far higher. Over 8 eV ε₁ often grazes zero, so the plasmon can be many eV wide, and another zero could have counted. Its energy hasn't been tested against measurement."], "values": {"unscreened_plasma_energy_of_free_electrons_eV": 5.23, "least_unscreened_plasma_energy_over_polarisations_eV": 4.43, "polarisation_of_plasmon_and_onset": "across c", "lowest_plasmon_eV": 14.63, "interband_onset_eV": null, "reflectance_percent": {"450 nm": 61, "550 nm": 71, "633 nm": 67, "650 nm": 67}, "permittivity_at_633_nm": {"ε1": -11, "ε2": 14}, "dip_in_reflectance": {"wavelength_nm": 650, "reflectance_percent": 67}, "interband_ε2": {"0.5 eV": 79, "0.75 eV": 54, "1 eV": 32, "1.25 eV": 24, "1.5 eV": 16, "2 eV": 13, "3 eV": 3.8, "5 eV": 5.9}, "plasmonic_quality_−ε1/ε2_at_633_nm": 0.78, "colour_CIELAB": {"L*": 87, "a*": -4, "b*": 8, "C*": 9}, "sunlight_absorbed_by_an_opaque_piece_percent": 29, "daylight_through_a_10_nm_film_percent": 36, "width_of_hyperbolic_range_eV": 0.0, "absorption_of_a_small_sphere_in_water_um2_per_um3": {"400 to 700 nm": 36, "700 to 1350 nm": 4.5}, "mean_interband_ε2_from_800_to_2500_nm": 38}, "structure": {"cell": {"a": 4.198, "c": 10.068}, "sites": [["Ca", "2g", 0, 0.5, 0.2508], ["Pd", "1a", 0, 0, 0], ["Pd", "1b", 0.5, 0.5, 0], ["Pd", "2g", 0, 0.5, 0.6362], ["Ga", "1c", 0.5, 0.5, 0.5], ["Si", "1d", 0, 0, 0.5], ["Si", "2g", 0, 0.5, 0.8743]], "relaxed_in": "r²SCAN", "starting_structure": "a calculated one from the Alexandria database"}, "ground_state": {"method": "r²SCAN", "program": "dft", "energy_above_hull_meV_per_atom": 30, "magnetic_order": "none"}, "notes_on_the_results": {"notes": ["The free electrons' plasma energy is 5.23 eV (5.6 across c and 4.4 along c). The plasmon is given for light polarised across c, where the crystal conducts best. That polarisation's ε₁ first rises through zero at 3.33 eV, but with an ε₂ of 5.5 that is too damped to count as a plasmon. The lowest zero that is sharp, or has little loss, is the plasmon at 14.63 eV. By axis, the lowest plasmons are: none under 8 eV (a zero at 3.33 eV is too damped) across c and 3.32 eV along c.", "Up to 8 eV, the mean ε₂ of the transitions between bands has a local peak of 6.1 at 5.7 eV. For light polarised across c, the ε₂ of the transitions between bands is already over 1 at 0.3 eV, the lowest energy that is looked at, so no onset is given. A clear window, in which it stays under 1 just above the plasmon, is looked for only where the plasmon lies under 5 eV.", "At 633 nm, by axis, ε is −9.1 + 15i across c and −15 + 12i along c. Depending on the polarisation, it reflects 64% across c and 74% along c, a contrast of 11 points by the unrounded values.", "Between 0.5 and 5 eV, a small sphere of it in water absorbs with its most prominent peak at 2.96 eV, where its cross-section for each volume is 80 μm² per μm³ and ε is −3.3 + 3.2i for the polarisation that absorbs most. The sphere's plasmon needs ε₁ near −3.5 and a small ε₂.", "From 5.64 eV to 6.47 eV, ε₁ is negative for one polarisation and positive for another, and that is the widest of several such stretches. But to count as hyperbolic it has to be larger in size than ε₂ in both, and no such range is 0.05 eV wide. Within that stretch it comes nearest at 5.80 eV, where ε is 0.79 + 5.8i across c and −1.0 + 6.8i along c."]}, "run_times": {"this_property": ["r²SCAN single point with independent-particle optics (10 atoms, 384 k-points, 192-point k-mesh for the optics, 146 bands, k·p interpolation between the k-points): 90 s on 4 vCPUs (AMD EPYC)."]}}